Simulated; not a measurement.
{"formula": "LiBiHfS4", "space_group": "Imma", "property": "effective masses", "method": {"name": "r²SCAN without spin–orbit coupling or phonons, as the bare bands' conductivity masses, averaged over each edge's carriers at 300 K", "program": "The DFT code and BoltzTraP2 26.3.1", "known_error": "In our tests against HSE06 with spin–orbit coupling, r²SCAN's mean masses were 8% off for the electrons of 12 semiconductors and 13% off for the holes of nine, which were mostly too light."}, "notes": ["A carrier's mass is the harmonic mean over directions.", "The distance to the next band is the least at one k-point, among the states within 0.1 eV of the edge.", "Spin–orbit coupling on its heavy atoms can change the masses markedly.", "Values are capped at 50 mₑ. A heavier mass is only rough, and the interpolation's noise can make it far too light.", "Coordinates of k are in the reciprocal axes of the conventional cell."], "caution": "The crystal's structure or ground state is in some doubt; see the notes after the results.", "values": {"electron_mass_mₑ": 0.69, "electron_masses_by_direction_mₑ": {"along a": 0.29, "along b": 1.2, "along c": "over 50"}, "electron_density_of_states_mass_mₑ": 2.0, "effective_density_of_conduction_states_at_300_K_per_cm3": 7e+19, "conduction_bottom_at": "Γ", "distance_to_the_next_conduction_band_eV": 0.59, "hole_mass_mₑ": 0.47, "hole_masses_by_direction_mₑ": {"along c": 0.3, "along a": 0.55, "along b": 0.8}, "hole_density_of_states_mass_mₑ": 0.48, "effective_density_of_valence_states_at_300_K_per_cm3": 8.4e+18, "valence_top_at": "zone-boundary point k = (0, 0, 1)", "distance_to_the_next_valence_band_eV": 0.13}, "structure": {"cell": {"a": 7.521, "b": 7.897, "c": 11.188}, "sites": [["Li", "4e", 0, 0.25, 0.6242], ["Bi", "4a", 0, 0, 0], ["Hf", "4c", 0.25, 0.25, 0.25], ["S", "8h", 0, 0.0261, 0.2492], ["S", "8i", 0.2416, 0.25, 0.4767]], "relaxed_in": "r²SCAN", "starting_structure": "a calculated one from the Alexandria database"}, "ground_state": {"method": "r²SCAN", "program": "dft", "energy_above_hull_meV_per_atom": 5, "magnetic_order": "none"}, "notes_on_the_results": {"notes": ["Electrons, whose edge lies at Γ: 0.29 mₑ along a, 1.23 along b and 93 along c, with a harmonic mean of 0.69. Their density-of-states mass, with all bands and valleys, is 1.99 mₑ. At the edge's own wavevector, the next band lies 0.84 eV higher. Among the states within 0.1 eV of the edge, that vertical distance falls to about 0.59 eV.", "The remaining notes are on the crystal's structure and ground state.", "Spin–orbit coupling narrows the gap in r²SCAN little, if at all. In our tests on such compounds of Pb, Bi or Po, that gap was typically 20 to 30% narrower than HSE06's, which may itself be too wide."]}, "run_times": {"this_property": ["r²SCAN single point with band energies (14 atoms, 3×3×3 k-mesh, bands at 38 k-points): 22 s on 4 vCPUs (Intel Xeon).", "r²SCAN single point with band energies, 5 runs (14 atoms, 3×3×3 k-mesh): from 12 s (bands at 254 k-points) to 46 s (bands at 320 k-points) on 16 vCPUs (Intel Xeon), summing to 2.0 min.", "BoltzTraP2, band interpolation and Boltzmann transport (14 atoms, 3 bands, 716 irreducible k-points): 15 s on 4 vCPUs (Intel Xeon).", "Together these used 34 vCPU-minutes."]}}